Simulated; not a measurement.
{"series": "Ions by the loss of O from PtOFₙ, in the gas", "what_changes": "the number of F ligands, n", "about": "These values are gathered from the members' own records, and the series may have further members that aren't given here. A pair of members is compared in the methods that have both. The methods disagree on it if two put it in opposite orders, each by more than any stated margin, and it's otherwise too close to tell if one is within that margin. Signs are counted likewise. A percentage is null where the mean size is within the margin. Agreement between methods doesn't show that they're right.", "quantities": [{"quantity": "the threshold at 0 K of dissociative attachment, with the electron on what is lost, in eV", "methods_and_checks": ["A threshold is the least energy that an electron has to bring for the parts at rest, with no barrier or resonance calculated, and a negative one means that the step gives out energy. Single points in PySCF, in a triple-zeta basis with diffuse functions (quadruple zeta for CCSD(T)), on ωB97X-D3(BJ) structures, with a shared spin–orbit shift and, unless the value is vertical, zero-point energy. A member may never have been made. Each ion has the lowest form that any start reached. Other isomers weren't searched for, and may lie lower. Thresholds of attachment aren't checked against measurements."], "members": [{"member": "e⁻ + PtO → Pt + O⁻", "note": "ωB97M-V is 0.44 eV from CCSD(T) for this value, so the main value is unsure. The spin–orbit shift, which is only rough for a transition metal's ions, is 0.13 eV for this value. Its own record has more doubts.", "ωB97M-V": 2.2, "PBE0-D3(BJ)": 2.55, "r²SCAN-D4": 3.13, "B2GP-PLYP-D3(BJ)": 2.7, "CCSD(T)": 2.64}, {"member": "e⁻ + PtOF → PtF + O⁻", "note": "The methods disagree on the spin of PtOF: the doublet is lower in r²SCAN-D4, by up to 0.22 eV. The relaxed PtOF is taken as the quartet in every method.", "ωB97M-V": 2.63, "PBE0-D3(BJ)": 3.02, "r²SCAN-D4": 3.43, "B2GP-PLYP-D3(BJ)": 2.96, "CCSD(T)": 2.96}, {"member": "e⁻ + PtOF2 → PtF2 + O⁻", "ωB97M-V": 0.79, "PBE0-D3(BJ)": 1.11, "r²SCAN-D4": 1.39, "B2GP-PLYP-D3(BJ)": 1.08, "CCSD(T)": 1.03}], "agreement": {"margin": 0.05, "all methods": {"on_each_member's_sign": {"agree": 3, "disagree": 0}, "on_each_pair's_order": {"agree": 3, "disagree": 0}}, "PBE0-D3(BJ) against ωB97M-V": {"on_each_member's_sign": {"agree": 3, "disagree": 0}, "on_each_pair's_order": {"agree": 3, "disagree": 0}, "mean_difference": 0.353, "mean_absolute_difference_as_percent_of_the_mean_size": 18.9, "mean_absolute_difference_in_changes_between_members_as_percent_of_their_mean_size": 3.8}, "r²SCAN-D4 against ωB97M-V": {"on_each_member's_sign": {"agree": 3, "disagree": 0}, "on_each_pair's_order": {"agree": 3, "disagree": 0}, "mean_difference": 0.777, "mean_absolute_difference_as_percent_of_the_mean_size": 41.5, "mean_absolute_difference_in_changes_between_members_as_percent_of_their_mean_size": 17.9}, "B2GP-PLYP-D3(BJ) against ωB97M-V": {"on_each_member's_sign": {"agree": 3, "disagree": 0}, "on_each_pair's_order": {"agree": 3, "disagree": 0}, "mean_difference": 0.373, "mean_absolute_difference_as_percent_of_the_mean_size": 19.9, "mean_absolute_difference_in_changes_between_members_as_percent_of_their_mean_size": 11.4}, "CCSD(T) against ωB97M-V": {"on_each_member's_sign": {"agree": 3, "disagree": 0}, "on_each_pair's_order": {"agree": 3, "disagree": 0}, "mean_difference": 0.337, "mean_absolute_difference_as_percent_of_the_mean_size": 18.0, "mean_absolute_difference_in_changes_between_members_as_percent_of_their_mean_size": 10.9}}}, {"quantity": "the threshold at 0 K of dissociative ionisation, in eV", "methods_and_checks": ["A threshold is the least energy that an electron has to bring for the parts at rest, with no barrier or resonance calculated, and a negative one means that the step gives out energy. Single points in PySCF, in a triple-zeta basis with diffuse functions (quadruple zeta for CCSD(T)), on ωB97X-D3(BJ) structures, with a shared spin–orbit shift and, unless the value is vertical, zero-point energy. A member may never have been made. Each ion has the lowest form that any start reached. Other isomers weren't searched for, and may lie lower. The check that follows covers only the members that are marked as within it. On 16 measured thresholds of dissociative ionisation (of halomethanes, three hydrides and three carbonyls), ωB97M-V is off by a mean of 0.25 eV (2.1%), which passes the limit of 3% that was set beforehand, as do its trends."], "members": [{"member": "e⁻ + PtO → Pt⁺ + O + 2 e⁻", "note": "ωB97M-V is 0.56 eV from CCSD(T) for this value, so the main value is unsure. CCSD(T) is unsure, since its triples move it by 0.75 eV for this value. Its own record has more doubts.", "ωB97M-V": 12.33, "PBE0-D3(BJ)": 12.9, "r²SCAN-D4": 13.81, "B2GP-PLYP-D3(BJ)": 13.0, "CCSD(T)": 12.9}, {"member": "e⁻ + PtOF → PtF⁺ + O + 2 e⁻", "note": "The methods disagree on the spin of PtOF: the doublet is lower in r²SCAN-D4, by up to 0.22 eV. The relaxed PtOF is taken as the quartet in every method. The singlet of PtF⁺ lies too close to its triplet to be sure of its spin.", "ωB97M-V": 13.96, "PBE0-D3(BJ)": 14.24, "r²SCAN-D4": 14.71, "B2GP-PLYP-D3(BJ)": 14.28, "CCSD(T)": 14.25}, {"member": "e⁻ + PtOF2 → PtF2⁺ + O + 2 e⁻", "ωB97M-V": 13.63, "PBE0-D3(BJ)": 13.78, "r²SCAN-D4": 14.26, "B2GP-PLYP-D3(BJ)": 13.87, "CCSD(T)": 13.97}], "agreement": {"margin": 0.05, "all methods": {"on_each_member's_sign": {"agree": 3, "disagree": 0}, "on_each_pair's_order": {"agree": 3, "disagree": 0}}, "PBE0-D3(BJ) against ωB97M-V": {"on_each_member's_sign": {"agree": 3, "disagree": 0}, "on_each_pair's_order": {"agree": 3, "disagree": 0}, "mean_difference": 0.333, "mean_absolute_difference_as_percent_of_the_mean_size": 2.5, "mean_absolute_difference_in_changes_between_members_as_percent_of_their_mean_size": 25.8}, "r²SCAN-D4 against ωB97M-V": {"on_each_member's_sign": {"agree": 3, "disagree": 0}, "on_each_pair's_order": {"agree": 3, "disagree": 0}, "mean_difference": 0.953, "mean_absolute_difference_as_percent_of_the_mean_size": 7.2, "mean_absolute_difference_in_changes_between_members_as_percent_of_their_mean_size": 52.1}, "B2GP-PLYP-D3(BJ) against ωB97M-V": {"on_each_member's_sign": {"agree": 3, "disagree": 0}, "on_each_pair's_order": {"agree": 3, "disagree": 0}, "mean_difference": 0.41, "mean_absolute_difference_as_percent_of_the_mean_size": 3.1, "mean_absolute_difference_in_changes_between_members_as_percent_of_their_mean_size": 26.4}, "CCSD(T) against ωB97M-V": {"on_each_member's_sign": {"agree": 3, "disagree": 0}, "on_each_pair's_order": {"agree": 3, "disagree": 0}, "mean_difference": 0.4, "mean_absolute_difference_as_percent_of_the_mean_size": 3.0, "mean_absolute_difference_in_changes_between_members_as_percent_of_their_mean_size": 17.2}}}, {"quantity": "the threshold at 0 K of dissociative attachment, with the electron on what remains, in eV", "methods_and_checks": ["A threshold is the least energy that an electron has to bring for the parts at rest, with no barrier or resonance calculated, and a negative one means that the step gives out energy. Single points in PySCF, in a triple-zeta basis with diffuse functions (quadruple zeta for CCSD(T)), on ωB97X-D3(BJ) structures, with a shared spin–orbit shift and, unless the value is vertical, zero-point energy. A member may never have been made. Each ion has the lowest form that any start reached. Other isomers weren't searched for, and may lie lower. Thresholds of attachment aren't checked against measurements."], "members": [{"member": "e⁻ + PtO → Pt⁻ + O", "note": "The spin–orbit shift, which is only rough for a transition metal's ions, is 0.17 eV for this value.", "ωB97M-V": 1.93, "PBE0-D3(BJ)": 2.02, "r²SCAN-D4": 2.54, "B2GP-PLYP-D3(BJ)": 2.1, "CCSD(T)": 1.91}, {"member": "e⁻ + PtOF → PtF⁻ + O", "note": "The methods disagree on the spin of PtOF: the doublet is lower in r²SCAN-D4, by up to 0.22 eV. The relaxed PtOF is taken as the quartet in every method.", "ωB97M-V": 2.04, "PBE0-D3(BJ)": 2.16, "r²SCAN-D4": 2.4, "B2GP-PLYP-D3(BJ)": 1.95, "CCSD(T)": 1.85}, {"member": "e⁻ + PtOF2 → PtF2⁻ + O", "ωB97M-V": -0.91, "PBE0-D3(BJ)": -0.58, "r²SCAN-D4": -0.03, "B2GP-PLYP-D3(BJ)": -0.79, "CCSD(T)": -0.79}], "agreement": {"margin": 0.05, "all methods": {"on_each_member's_sign": {"agree": 2, "disagree": 0, "too_close_to_tell": 1}, "on_each_pair's_order": {"agree": 2, "disagree": 1}}, "PBE0-D3(BJ) against ωB97M-V": {"on_each_member's_sign": {"agree": 3, "disagree": 0}, "on_each_pair's_order": {"agree": 3, "disagree": 0}, "mean_difference": 0.18, "mean_absolute_difference_as_percent_of_the_mean_size": 11.1, "mean_absolute_difference_in_changes_between_members_as_percent_of_their_mean_size": 8.1}, "r²SCAN-D4 against ωB97M-V": {"on_each_member's_sign": {"agree": 2, "disagree": 0, "too_close_to_tell": 1}, "on_each_pair's_order": {"agree": 2, "disagree": 1}, "mean_difference": 0.617, "mean_absolute_difference_as_percent_of_the_mean_size": 37.9, "mean_absolute_difference_in_changes_between_members_as_percent_of_their_mean_size": 17.6}, "B2GP-PLYP-D3(BJ) against ωB97M-V": {"on_each_member's_sign": {"agree": 3, "disagree": 0}, "on_each_pair's_order": {"agree": 2, "disagree": 1}, "mean_difference": 0.0667, "mean_absolute_difference_as_percent_of_the_mean_size": 7.8, "mean_absolute_difference_in_changes_between_members_as_percent_of_their_mean_size": 8.8}, "CCSD(T) against ωB97M-V": {"on_each_member's_sign": {"agree": 3, "disagree": 0}, "on_each_pair's_order": {"agree": 2, "disagree": 1}, "mean_difference": -0.03, "mean_absolute_difference_as_percent_of_the_mean_size": 6.8, "mean_absolute_difference_in_changes_between_members_as_percent_of_their_mean_size": 10.5}}}]}